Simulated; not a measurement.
{"formula": "Sc4Bi3Se", "space_group": "Cmmm", "property": "electron–phonon coupling and superconductivity", "method": {"name": "Harmonic phonons and their coupling to the electrons by linear response in r²SCAN, without spin–orbit coupling, and then the isotropic Eliashberg equations, with an assumed μ* of 0.13, the conventional value (arXiv:cond-mat/9604124), which we take at the phonons' root mean square energy", "program": "dft", "known_error": "In our tests on 39 superconductors it gave 0.3 to 5.5 times the measured transition temperature, and typically 1.3 times, on 20 its λ was typically 1.5 times the value inferred from experiment, and a few metals that hardly superconduct, or don't, got transitions of up to 12 K."}, "notes": ["The mesh of phonons stands for a supercell 12 Å wide. The electrons' smearing of 0.4 eV, with which the phonons were calculated, can hide a weak charge-density wave. For the sums over the Fermi surface, the phonons and their coupling were interpolated onto a much denser mesh.", "Spin–orbit coupling is left out, which may matter with Bi.", "A transition temperature of zero means that none was found down to 0.1 K."], "caution": "Some of these results are doubtful; see the notes after them.", "values": {"electron_phonon_coupling_lambda": 0.24, "lambda_by_the_element_that_moves": {"Sc": 0.14, "Bi": 0.07, "Se": 0.04}, "three_lowest_branches_share_of_lambda_percent": 9, "most_strongly_coupled_share_of_the_zone_that_gives_half_of_lambda_percent": 38, "superconducting_temperature_K": 0.0, "superconducting_temperature_at_other_mu_star_K": {"0.10": 0, "0.16": 0}, "superconducting_temperature_anisotropic_K": 0.0, "sommerfeld_coefficient_with_phonon_enhancement_mJ_per_K2_per_mol_of_formula_units": 8.0, "states_of_both_spins_at_fermi_level_per_eV_per_atom": 0.34, "plasma_energy_eV": 3.2, "root_mean_square_fermi_speed_1e6_m_per_s": 0.54, "coupling_weighted_logarithmic_mean_phonon_energy_meV": 16, "coupling_weighted_root_mean_square_phonon_energy_meV": 18, "lambda_times_mean_square_phonon_energy_meV2": 81, "phonon_energy_below_which_half_of_lambda_lies_meV": 18, "highest_phonon_energy_meV": 30}, "structure": {"cell": {"a": 8.296, "b": 11.714, "c": 4.135}, "sites": [["Sc", "4g", 0.2391, 0, 0], ["Sc", "4j", 0, 0.2432, 0.5], ["Bi", "2c", 0.5, 0, 0.5], ["Bi", "4e", 0.25, 0.25, 0], ["Se", "2d", 0, 0, 0.5]], "relaxed_in": "r²SCAN+rVV10", "starting_structure": "a calculated one from the Alexandria database"}, "ground_state": {"method": "r²SCAN+rVV10", "program": "dft", "energy_above_hull_meV_per_atom": 43, "magnetic_order": "none"}, "notes_on_the_results": {"notes": ["The values aren't for the structure given, but for the one to which it relaxes again in r²SCAN without dispersion forces, where its volume is 1.3% larger.", "With an eighth of the points on the mesh for the Fermi surface, λ comes out within 1%. The full mesh's density of states is within 3% of the converged one. The phonons' own mesh wasn't refined. The phonons were calculated directly at none of the wavevectors that would double the primitive cell, so an instability there could be missed."]}, "run_times": {"this_property": ["r²SCAN single point, 2 runs (8 atoms): 8 s (54 k-points) and 13 s (432 k-points) on 4 vCPUs.", "r²SCAN relaxation (8 atoms, 224 k-points, 5 steps): 6 s on 16 vCPUs (AMD EPYC).", "r²SCAN DFPT electron–phonon coupling with its ground state, Boltzmann resistivity and Eliashberg equations (8 atoms, 243 k-points, 9-point q-mesh, 4,608-point fine k- and q-mesh): 20 min on 60 vCPUs (Intel Xeon).", "Together these used 20 vCPU-hours."]}}